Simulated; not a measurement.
{"formula": "Sr2Pt4GeAs3", "space_group": "P-4m2", "property": "optical response and colour of a metal", "method": {"name": "r²SCAN", "program": "dft", "known_error": "In our tests on 21 metals, its reflectance near 633 nm missed the measured one by 4 percentage points in the median, but by 19 to 28 in copper, TiN and AuAl₂, and in an earlier test by 38 in VN."}, "notes": ["The spectrum is that of independent particles, without local fields or spin–orbit coupling. The free electrons' damping isn't calculated, but taken as 0.1 eV. The transitions between bands are smeared by 0.1 eV, and their lifetimes, which would smooth peaks and dips, are left out.", "A reflectance is a flat surface's at normal incidence, and the colour is that of its mirror reflection in daylight. They and ε are means over polarisations. The film is free-standing and has that mean ε, and the sunlight is AM1.5G. The sphere is far smaller than the wavelength, and a value for a range is a mean over photon energy.", "The lowest plasmon is taken as the first energy at which ε₁ rises through zero with an ε₂ under 2, or under 5 if that zero is sharp. The strongest peak of energy loss can lie far higher. Over 8 eV ε₁ often grazes zero, so the plasmon can be many eV wide, and another zero could have counted. Its energy hasn't been tested against measurement."], "structure": {"cell": {"a": 4.465, "c": 9.982}, "sites": [["Sr", "2g", 0, 0.5, 0.2507], ["Pt", "1a", 0, 0, 0], ["Pt", "1b", 0.5, 0.5, 0], ["Pt", "2g", 0, 0.5, 0.6195], ["Ge", "1c", 0.5, 0.5, 0.5], ["As", "1d", 0, 0, 0.5], ["As", "2g", 0, 0.5, 0.8718]], "relaxed_in": "r²SCAN", "starting_structure": "a calculated one from the Alexandria database"}, "values": {"unscreened_plasma_energy_of_free_electrons_eV": 4.27, "least_unscreened_plasma_energy_over_polarisations_eV": 2.9, "polarisation_of_plasmon_and_onset": "across c", "lowest_plasmon_eV": 14.88, "interband_onset_eV": null, "reflectance_percent": {"450 nm": 39, "550 nm": 45, "633 nm": 54, "650 nm": 54}, "permittivity_at_633_nm": {"ε1": -4.4, "ε2": 13}, "interband_ε2": {"0.5 eV": 62, "0.75 eV": 29, "1 eV": 28, "1.25 eV": 20, "1.5 eV": 17, "2 eV": 12, "3 eV": 7.6, "5 eV": 6.9}, "plasmonic_quality_−ε1/ε2_at_633_nm": 0.35, "colour_CIELAB": {"L*": 75, "a*": 2, "b*": 9, "C*": 9}, "sunlight_absorbed_by_an_opaque_piece_percent": 43, "daylight_through_a_10_nm_film_percent": 40, "width_of_hyperbolic_range_eV": 0.0, "absorption_of_a_small_sphere_in_water_um2_per_um3": {"400 to 700 nm": 25, "700 to 1350 nm": 7.2}, "mean_interband_ε2_from_800_to_2500_nm": 28}, "ground_state": {"method": "r²SCAN", "program": "dft", "energy_above_hull_meV_per_atom": 82, "magnetic_order": "none"}, "notes_on_the_results": {"notes": ["The free electrons' plasma energy is 4.27 eV (4.8 across c and 2.9 along c). The plasmon is given for light polarised across c, where the crystal conducts best. That polarisation's ε₁ first rises through zero at 2.19 eV, but with an ε₂ of 9.3 that is too damped to count as a plasmon. The lowest zero that is sharp, or has little loss, is the plasmon at 14.88 eV.", "Up to 8 eV, the mean ε₂ of the transitions between bands has a local peak of 7.7 at 6.3 eV. For light polarised across c, the ε₂ of the transitions between bands is already over 1 at 0.3 eV, the lowest energy that is looked at, so no onset is given. A clear window, in which it stays under 1 just above the plasmon, is looked for only where the plasmon lies under 5 eV.", "At 633 nm, by axis, ε is −2.4 + 11i across c and −8.5 + 15i along c. Depending on the polarisation, it reflects 49% across c and 63% along c, a contrast of 13 points by the unrounded values.", "The absorption of a small sphere of it in water has no strong, clear peak between 0.5 and 5 eV. The sphere's plasmon needs ε₁ near −3.5 and a small ε₂.", "From 6.89 eV to 8 eV, the highest that is looked at, ε₁ is negative for one polarisation and positive for another, and that is the widest of several such stretches. But to count as hyperbolic it has to be larger in size than ε₂ in both, and no such range is 0.05 eV wide. Within that stretch it comes nearest at 7.99 eV, where ε is −1.6 + 6.5i across c and 1.6 + 6.3i along c."]}, "run_times": {"this_property": ["r²SCAN single point with independent-particle optics (10 atoms, 294 k-points, 147-point k-mesh for the optics, 166 bands, k·p interpolation between the k-points): 86 s on 4 vCPUs (AMD EPYC)."]}}